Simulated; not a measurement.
{"formula": "Y4CuTe3", "space_group": "Cmmm", "property": "orbital make-up of the electronic states", "method": {"name": "r²SCAN+rVV10, with Löwdin's projections of the states", "program": "our DFT code", "known_error": "In our tests on 61 crystals, our DFT code and VASP agreed within 0.05 eV on a centre and 1 point on a share nine times in ten, but another choice of orbitals often changes a share by 10 to 60% of itself, and typically moves a centre by 0.1 eV, or by 0.3 for an early metal's d and 0.7 for a metal's p."}, "notes": ["Our DFT code projects the states on free atoms' orbitals, made orthogonal by Löwdin's method, and our own script averages over energy, so counts and shares are approximate.", "A shell's centre is the mean energy of the middle 80% of its filled states, over all its element's atoms, and its marks are the means around their 10% and 90% points. Its count includes its share of the bonds, so a formally empty shell has one too.", "Energies are from the Fermi level, and states are counted down to −12 eV, or −17 for Y 4d, Te 5s and Te 5p. A shell may have gaps between its marks, so its centre is a mean and needn't be a level. Weight in a distant band can pull a mark far out, and the centre too.", "Densities of states are of both spins, and are converged to about 5%, except beside narrow peaks and in dips. Those at the Fermi level are averaged over about 0.1 eV, so beside a steep edge they take in its tail.", "The rest of the states lies in shells that aren't named, such as most elements' outer s, or in no orbital, as between the atoms. Most metals' empty p shells aren't projected on, so their neighbours' counts and shares take in part of that weight.", "The d shell of Y is wide enough to take in part of the neighbours' states, so its weight in the filled states and at the Fermi level can be too high.", "These states are calculated without spin–orbit coupling, which would split Te 5p."], "values": {"filled_shells": {"Y 4d": {"electrons_per_atom": 2.2, "centre_eV": -2.49, "lower_mark_eV": null, "upper_mark_eV": -0.2}, "Cu 3d": {"electrons_per_atom": 9.7, "centre_eV": -3.13, "lower_mark_eV": -3.4, "upper_mark_eV": -2.9}, "Te 5s": {"electrons_per_atom": 1.6, "centre_eV": -12.39, "lower_mark_eV": -12.9, "upper_mark_eV": -11.6}, "Te 5p": {"electrons_per_atom": 4.5, "centre_eV": -4.04, "lower_mark_eV": -5.3, "upper_mark_eV": -2.8}}, "states_at_the_fermi_level_per_eV_per_atom": 0.71, "mean_states_per_eV_per_atom_in_ranges_from_the_fermi_level": {"−1.5 to 0 eV": 0.42, "−0.3 to 0 eV": 0.69, "0 to 0.3 eV": 0.47, "0 to 1.5 eV": 0.53}, "shares_at_the_fermi_level_percent": {"Y 4d": 76, "Te 5p": 6, "Cu 3d": 2, "the rest": 16}, "states_at_the_fermi_level_per_eV_per_atom_of_its_element": {"Y 4d": 1.09, "Cu 3d": 0.09, "Te 5s": 0.005, "Te 5p": 0.11}}, "structure": {"cell": {"a": 8.819, "b": 12.144, "c": 4.146}, "sites": [["Y", "4g", 0.2783, 0, 0], ["Y", "4j", 0, 0.2648, 0.5], ["Cu", "2c", 0.5, 0, 0.5], ["Te", "2d", 0, 0, 0.5], ["Te", "4e", 0.25, 0.25, 0]], "relaxed_in": "r²SCAN+rVV10", "starting_structure": "a calculated one from the Alexandria database"}, "ground_state": {"method": "r²SCAN+rVV10", "program": "our DFT code", "energy_above_hull_meV_per_atom": 50, "magnetic_order": "none"}, "notes_on_the_results": {"notes": ["Part of Y 4d lies far down, among the s bands, which pull its lower mark down to −7.4 eV, so that isn't given as a value.", "Within 1.5 eV of the Fermi level the density of states, per eV and atom and averaged over about 0.1 eV, is highest (0.80) at the upper end of that range. Unaveraged, it is under 0.002, as in a gap or a very light band, from about −2.07 to −1.37 eV."]}, "run_times": {"this_property": ["Our DFT code, r²SCAN+rVV10 single point with density of states (8 atoms, 225 k-points, 1,296-point k-mesh for the density of states): 23 s on 16 vCPUs (AMD EPYC)."]}}